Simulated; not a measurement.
{"formula": "Y6ScS8", "space_group": "Fm-3m", "property": "electric field gradients and quadrupole couplings", "method": {"name": "r²SCAN", "program": "dft", "known_error": "In our tests on 74 crystals, 83 quadrupole couplings of various elements lay typically 10% from the measured ones, and within 25% four times in five, though small ones can be far off."}, "notes": ["The gradients are for atoms at rest. Vzz is the tensor's principal value of largest size. A coupling is the size of eQVzz/h, for the isotope's tabulated quadrupole moment Q (Stone, IAEA, INDC(NDS)-0833, 2021). A site's number counts its element's sites in the structure's order."], "caution": "Some of these results are doubtful; see the notes after them.", "values": {"sites": {"Y": {"Vzz_1e21_V_per_m2": -0.71, "asymmetry": 0.06}, "Sc": {"Vzz_1e21_V_per_m2": 0.0}, "S1": {"Vzz_1e21_V_per_m2": 0.0}, "S2": {"Vzz_1e21_V_per_m2": -0.27, "asymmetry": 0.0, "Vzz_axis": "along ⟨100⟩ (towards a neighbouring Sc)", "isotope": "33S", "quadrupole_coupling_size_MHz": 0.461, "highest_NQR_line_MHz": 0.23}}}, "structure": {"cell": {"a": 10.979}, "sites": [["Y", "24d", 0, 0.25, 0.25], ["Sc", "4a", 0, 0, 0], ["S", "8c", 0.25, 0.25, 0.25], ["S", "24e", 0.2419, 0, 0]], "relaxed_in": "r²SCAN", "starting_structure": "a calculated one from the Alexandria database"}, "ground_state": {"method": "r²SCAN", "program": "dft", "energy_above_hull_meV_per_atom": 0, "magnetic_order": "none"}, "notes_on_the_results": {"notes": ["At S2, a coarser mesh of k-points changes the gradient by 18%.", "By Löwdin's projections, S2's p orbital along the axis of Vzz holds 1.62 electrons, and the two across it 1.59 each on average. These counts move charge from anions to cations, so they compare only between sites with like neighbours, and to about 0.03 electron. In our tests an imbalance of under 0.2 electron followed the gradient poorly.", "At Y, a coarser mesh of k-points may change the gradient by up to a quarter, or by 0.04 × 10²¹ V/m² where it is small."]}, "run_times": {"this_property": ["r²SCAN single point with electric field gradients, 2 runs (15 atoms): 9 s (7×7×7 k-mesh) and 13 s (8×8×8 k-mesh) on 4 vCPUs (AMD EPYC).", "r²SCAN single point (15 atoms, 7×7×7 k-mesh): 15 s on 4 vCPUs (AMD EPYC).", "Together these used 2.5 vCPU-minutes."]}}